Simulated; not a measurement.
{"formula": "Ba(BF4)F", "space_group": "Pmn2_1", "property": "Raman spectrum", "method": {"name": "harmonic modes at Γ, from force constants, Born charges and Raman tensors by perturbation theory in r²SCAN, with Placzek's formula for a powder's areas at 532 nm and 300 K, off resonance", "program": "Our DFT code, with our own scripts for the modes, their symmetries and their areas", "known_error": "In our tests on 40 insulators, half of 110 measured Raman lines were met within 1.4%, and nine in ten within 7%; the line of largest area was the one that is measured strongest in 8 of 10 crystals (whose spectra we took from memory), and no efficiency was set against a measured one."}, "notes": ["Strongest means of largest area. Widths aren't calculated, and a narrow line may stand taller.", "A mode whose frequency is imaginary or zero has no Raman strength.", "Only a few kinds of bond are examined in naming a mode's motion, so it may also stretch others.", "A negative frequency is an imaginary one.", "Stability away from Γ wasn't calculated.", "The remaining notes are on the crystal's structure and ground state.", "The gap of a halide in r²SCAN is typically 25 to 35% too narrow, by our tests."], "caution": "Some of these results are doubtful; see the notes after them.", "values": {"lines_allowed_by_symmetry": 39, "strongest_line_cm-1": 787, "strongest_line_percent_of_area": 20, "strongest_line_efficiency_1e-9_per_cm_per_sr": 9.8, "total_efficiency_1e-9_per_cm_per_sr": 50, "lines": [{"frequency_cm-1": -13, "symmetry": "A2", "area_percent_of_strongest": null, "kinetic_energy_and_motion": "F 91%; turns BF₄ groups"}, {"frequency_cm-1": 56, "symmetry": "B1", "area_percent_of_strongest": 8, "kinetic_energy_and_motion": "F 99%; turns BF₄ groups"}, {"frequency_cm-1": 65, "symmetry": "B2", "area_percent_of_strongest": 21, "kinetic_energy_and_motion": "Ba 51%, F 43%"}, {"frequency_cm-1": 84, "symmetry": "A2", "area_percent_of_strongest": 12, "kinetic_energy_and_motion": "Ba 77%, F 23%"}, {"frequency_cm-1": 98, "symmetry": "A1", "area_percent_of_strongest": 3, "kinetic_energy_and_motion": "F 81%, Ba 15%"}, {"frequency_cm-1": 99, "symmetry": "B2", "area_percent_of_strongest": "<1", "kinetic_energy_and_motion": "F 80%, Ba 18%; turns BF₄ groups"}, {"frequency_cm-1": 99, "symmetry": "B1", "area_percent_of_strongest": 1, "kinetic_energy_and_motion": "F 63%, Ba 32%; shifts BF₄ groups"}, {"frequency_cm-1": 115, "symmetry": "A1", "area_percent_of_strongest": 27, "kinetic_energy_and_motion": "Ba 65%, F 32%"}, {"frequency_cm-1": 116, "symmetry": "A2", "area_percent_of_strongest": 3, "kinetic_energy_and_motion": "F 86%; turns BF₄ groups"}, {"frequency_cm-1": 121, "symmetry": "B2", "area_percent_of_strongest": "<1", "kinetic_energy_and_motion": "F 54%, Ba 41%; shifts BF₄ groups"}, {"frequency_cm-1": 129, "symmetry": "A1", "area_percent_of_strongest": 4, "kinetic_energy_and_motion": "F 81%"}, {"frequency_cm-1": 140, "symmetry": "B2", "area_percent_of_strongest": 2, "kinetic_energy_and_motion": "F 65%, Ba 30%"}, {"frequency_cm-1": 145, "symmetry": "A1", "area_percent_of_strongest": 13, "kinetic_energy_and_motion": "F 61%, Ba 30%; shifts BF₄ groups"}, {"frequency_cm-1": 149, "symmetry": "B1", "area_percent_of_strongest": 1, "kinetic_energy_and_motion": "F 89%"}, {"frequency_cm-1": 163, "symmetry": "A2", "area_percent_of_strongest": 14, "kinetic_energy_and_motion": "F 89%; shifts BF₄ groups"}, {"frequency_cm-1": 166, "symmetry": "B1", "area_percent_of_strongest": 6, "kinetic_energy_and_motion": "F 100%; turns BF₄ groups"}, {"frequency_cm-1": 170, "symmetry": "A1", "area_percent_of_strongest": 1, "kinetic_energy_and_motion": "F 82%, Ba 18%"}, {"frequency_cm-1": 195, "symmetry": "B2", "area_percent_of_strongest": 73, "kinetic_energy_and_motion": "F 99%"}, {"frequency_cm-1": 195, "symmetry": "A2", "area_percent_of_strongest": 71, "kinetic_energy_and_motion": "F 100%"}, {"frequency_cm-1": 220, "symmetry": "A1", "area_percent_of_strongest": 52, "kinetic_energy_and_motion": "F 100%"}, {"frequency_cm-1": 266, "symmetry": "B2", "area_percent_of_strongest": "<1", "kinetic_energy_and_motion": "F 96%"}, {"frequency_cm-1": 351, "symmetry": "A1", "area_percent_of_strongest": 5, "kinetic_energy_and_motion": "F 100%; bends BF₄ groups"}, {"frequency_cm-1": 355, "symmetry": "B2", "area_percent_of_strongest": 8, "kinetic_energy_and_motion": "F 100%; bends BF₄ groups"}, {"frequency_cm-1": 358, "symmetry": "A2", "area_percent_of_strongest": 4, "kinetic_energy_and_motion": "F 100%; bends BF₄ groups"}, {"frequency_cm-1": 370, "symmetry": "B1", "area_percent_of_strongest": 14, "kinetic_energy_and_motion": "F 100%; bends BF₄ groups"}, {"frequency_cm-1": 523, "symmetry": "A1", "area_percent_of_strongest": 4, "kinetic_energy_and_motion": "F 91%; bends BF₄ groups"}, {"frequency_cm-1": 526, "symmetry": "B2", "area_percent_of_strongest": 4, "kinetic_energy_and_motion": "F 91%; bends BF₄ groups"}, {"frequency_cm-1": 527, "symmetry": "B1", "area_percent_of_strongest": 8, "kinetic_energy_and_motion": "F 92%; bends BF₄ groups"}, {"frequency_cm-1": 533, "symmetry": "B2", "area_percent_of_strongest": 1, "kinetic_energy_and_motion": "F 91%; bends BF₄ groups"}, {"frequency_cm-1": 535, "symmetry": "A1", "area_percent_of_strongest": 11, "kinetic_energy_and_motion": "F 92%; bends BF₄ groups"}, {"frequency_cm-1": 535, "symmetry": "A2", "area_percent_of_strongest": 4, "kinetic_energy_and_motion": "F 94%; bends BF₄ groups"}, {"frequency_cm-1": 784, "symmetry": "B2", "area_percent_of_strongest": "<1", "kinetic_energy_and_motion": "F 99%; stretches B–F symmetrically"}, {"frequency_cm-1": 787, "symmetry": "A1", "area_percent_of_strongest": 100, "kinetic_energy_and_motion": "F 100%; stretches B–F symmetrically"}, {"frequency_cm-1": 980, "symmetry": "B1", "area_percent_of_strongest": 2, "kinetic_energy_and_motion": "B 82%, F 18%; stretches B–F antisymmetrically"}, {"frequency_cm-1": 988, "symmetry": "A2", "area_percent_of_strongest": 6, "kinetic_energy_and_motion": "B 82%, F 18%; stretches B–F antisymmetrically"}, {"frequency_cm-1": 1032, "symmetry": "A1", "area_percent_of_strongest": "<1", "kinetic_energy_and_motion": "B 78%, F 22%; stretches B–F antisymmetrically"}, {"frequency_cm-1": 1035, "symmetry": "B2", "area_percent_of_strongest": "<1", "kinetic_energy_and_motion": "B 78%, F 22%; stretches B–F antisymmetrically"}, {"frequency_cm-1": 1138, "symmetry": "A1", "area_percent_of_strongest": 18, "kinetic_energy_and_motion": "B 80%, F 20%; stretches B–F antisymmetrically"}, {"frequency_cm-1": 1167, "symmetry": "B2", "area_percent_of_strongest": "<1", "kinetic_energy_and_motion": "B 78%, F 22%; stretches B–F antisymmetrically"}], "optical_modes_by_where_symmetry_allows_them": {"Raman": "8A2", "Raman and infrared": "12A1 + 7B1 + 12B2"}, "mean_electronic_permittivity": 2.14}, "structure": {"cell": {"a": 4.984, "b": 8.501, "c": 4.483}, "sites": [["Ba", "2a", 0, 0.1609, 0], ["B", "2a", 0, 0.6393, 0.095], ["F", "2a", 0, 0.4857, -0.0013], ["F", "2a", 0, 0.6511, 0.4054], ["F", "2a", 0, 0.9826, 0.4974], ["F", "4b", 0.2286, 0.7204, 0.9887]], "relaxed_in": "r²SCAN", "starting_structure": "a calculated one, made by putting other elements into a structure from the Materials Project or the Crystallography Open Database and relaxing it with the learned potential PET-OMat"}, "ground_state": {"method": "r²SCAN", "program": "our DFT code", "energy_above_hull_meV_per_atom": 0, "magnetic_order": "none"}, "notes_on_the_results": {"notes": ["The line at 195 cm⁻¹ is 73% as strong as the strongest, so the calculation's error could make them change places.", "In the vibration at 787 cm⁻¹, with the largest move of an atom taken as 0.1 Å, the first-order changes of length include +0.09 to +0.11 Å for B–F (1.37 to 1.41 Å long, and changing most at 1.41) and −0.09 to 0.00 Å for Ba–F (2.70 to 2.99 Å long, and changing most at 2.76).", "For the three strongest lines, the sites with at least 15% of the kinetic energy are: F4 (52%), F1 (24%) and F2 (24%) in the A1 line at 787 cm⁻¹; F3 (99%) in the B2 line at 195 cm⁻¹; F3 (96%) in the A2 line at 195 cm⁻¹. An element's sites are numbered in the structure's order.", "The lowest frequency is too near zero to tell whether the crystal would distort, since for such a vibration a real one under 29 cm⁻¹ can't be told from an imaginary one.", "Polar modes are given at their transverse frequencies, with only the Raman area that is scattered within about 15 cm⁻¹ of those. Their longitudinal and oblique waves scatter at other frequencies, up to 1245 cm⁻¹, and are left out of the lines, the total and the shares.", "The remaining notes are on the crystal's structure and ground state.", "An estimate puts this formula's other structure higher. It rests on a stored DFT result in VASP's r²SCAN, shifted by a fit to the scale of our DFT code's r²SCAN. Only the shift depends on a structure that a learned potential relaxed."]}, "run_times": {"this_property": ["Our DFT code, r²SCAN DFPT Γ-point phonons, permittivity and Born charges with their ground state (14 atoms, 48 k-points, further k-points of its own for the field's response): 29 s on 16 vCPUs (AMD EPYC).", "Our DFT code, r²SCAN DFPT Raman tensors and χ⁽²⁾ with their ground state (14 atoms, 32 k-points, further k-points of its own for the field's response): 22 s on 16 vCPUs (AMD EPYC).", "Together these used 14 vCPU-minutes."]}}